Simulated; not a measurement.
{"formula": "V2Ni5Pt5", "space_group": "C2/m", "property": "magnetic moments under pressure", "method": {"name": "r²SCAN, from cells of slightly less and more volume with the shape and atoms relaxed, at 0 K", "program": "dft", "known_error": "In our tests of r²SCAN on three strongly magnetic metals, the net moment's fall with pressure was within 12% of the measured one in two of them, but three times too small in YFe₂, and in 29 crystals whose d ln m/d ln V was 1 or more, another meta-GGA found no magnetic order in half, and typically differed by a factor of two in the rest."}, "notes": ["The values leave out spin–orbit coupling.", "The remaining notes are on the crystal's structure and ground state.", "r²SCAN can give a metal moments that are too large, or that the real one lacks, and can choose the wrong order."], "values": {"log_moment_slope_with_log_volume": 8.97, "hydrostatic_bulk_modulus_GPa": 222}, "structure": {"cell": {"a": 11.291, "b": 3.628, "c": 8.452, "beta": 116.1}, "sites": [["V", "4i", 0.0871, 0, 0.7537], ["Ni", "2a", 0, 0, 0], ["Ni", "4i", 0.1692, 0, 0.5044], ["Ni", "4i", 0.2613, 0, 0.2617], ["Pt", "2d", 0, 0.5, 0.5], ["Pt", "4i", 0.336, 0, 0.0003], ["Pt", "4i", 0.4124, 0, 0.7436]], "relaxed_in": "r²SCAN", "starting_structure": "a calculated one from the Alexandria database"}, "ground_state": {"method": "r²SCAN", "program": "dft", "energy_above_hull_meV_per_atom": 51, "magnetic_order": "ferrimagnetic"}, "notes_on_the_results": {"notes": ["With 2% less and more volume (steps of 0.02 in ln V), and the shape and atoms relaxed, in the same magnetic order, the pressure changes by +4.71 and −4.19 GPa, which is a bulk modulus of 222 GPa. Each 1% of volume changes a by 0.35%, b by 0.35% and c by 0.31%, and the angles too.", "The integral of the spin density's size, which is 0.43 μB per atom, changes by −18.76% when squeezed and by +17.13% when stretched, so d ln m/d ln V is 8.97. The net moment changes by +0.015 and −0.038 μB per formula unit."]}, "run_times": {"this_property": ["r²SCAN relaxation in a fixed cell, 8 runs (12 atoms, 675 k-points, spin-polarised): from 61 s (2 steps) to 3.5 min (4 steps) on 16 vCPUs (Intel Xeon), summing to 14 min."]}}